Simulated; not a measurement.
{"formula": "TmZn", "space_group": "Pm-3m", "property": "formation and cohesive energy", "units": {"formation energy": "eV per atom"}, "notes": ["The measured volume is a single paper's, mostly at room temperature, and other papers' can differ from it by 1 or 2%.", "These energies are for 0 K, without zero-point motion, and without spin–orbit coupling unless their method names it.", "The starting structure is a measured one from the Crystallography Open Database, with 2 atoms in the primitive cell.", "Our PAW files hold the 4f electrons of Tm in the core, as those of a trivalent ion, so its 4f moments and levels are left out unless a method treats that shell by name.", "A method without structure_from relaxed the crystal itself. Its time sums all of its runs on this crystal, with any search of magnetic orders. A method with structure_from starts from that ground state, whose runs its time leaves out, and so does one with relaxed_again_from, which then relaxes the crystal by its own method. Runs on elements and free atoms, which many crystals share, are mostly left out too. Machines differ, so like runs' times can differ severalfold. K-points are counted before symmetry."], "calculated": {"the local density approximation": [{"method": "LDA", "program": "our DFT code", "notes": ["Its PAW files were made for PBE, and in tests two programs' LDA formation energies typically differed by 0.01 eV per atom, and by 0.02 in oxides."], "values": {"formation energy": -0.359}, "volume_above_measured_percent": -8.8, "vCPU_hours": 0.11, "longest_run": "Our DFT code, LDA relaxation (2 atoms, 2,000 k-points, 7 steps): 17 s on 4 vCPUs (Intel Xeon)"}], "GGAs": [{"method": "AM05", "program": "VASP 6.6.1", "values": {"formation energy": -0.34}, "volume_above_measured_percent": -4.1}, {"method": "BLYP", "program": "our DFT code", "values": {"formation energy": -0.366}, "volume_above_measured_percent": 4.7, "vCPU_hours": 0.14, "longest_run": "Our DFT code, BLYP relaxation (2 atoms, 2,000 k-points, 7 steps): 17 s on 4 vCPUs (Intel Xeon)"}, {"method": "PBE", "program": "our DFT code", "values": {"formation energy": -0.355}, "volume_above_measured_percent": 0.5, "vCPU_hours": 0.11, "longest_run": "Our DFT code, PBE relaxation (2 atoms, 2,000 k-points, 6 steps): 15 s on 4 vCPUs (Intel Xeon)"}, {"method": "PBEsol", "program": "our DFT code", "values": {"formation energy": -0.352}, "volume_above_measured_percent": -4.6, "vCPU_hours": 0.13, "longest_run": "Our DFT code, PBEsol relaxation (2 atoms, 2,000 k-points, 7 steps): 18 s on 4 vCPUs (Intel Xeon)"}, {"method": "revPBE", "program": "our DFT code", "values": {"formation energy": -0.35}, "volume_above_measured_percent": 3.4, "vCPU_hours": 0.13, "longest_run": "Our DFT code, revPBE relaxation (2 atoms, 2,000 k-points, 7 steps): 18 s on 4 vCPUs (Intel Xeon)"}, {"method": "RPBE", "program": "our DFT code", "values": {"formation energy": -0.348}, "volume_above_measured_percent": 4.4, "vCPU_hours": 0.15, "longest_run": "Our DFT code, RPBE relaxation (2 atoms, 2,000 k-points, spin-polarised, 7 steps): 44 s on 4 vCPUs (Intel Xeon)"}], "GGAs with dispersion forces": [{"method": "BEEF-vdW", "program": "VASP 6.6.1", "values": {"formation energy": -0.361}, "volume_above_measured_percent": 1.3}, {"method": "optB86b-vdW", "program": "VASP 6.6.1", "values": {"formation energy": -0.373}, "volume_above_measured_percent": -2.6}, {"method": "optB88-vdW", "program": "VASP 6.6.1", "values": {"formation energy": -0.383}, "volume_above_measured_percent": -1.2}, {"method": "PBE+D3", "program": "our DFT code", "values": {"formation energy": -0.352}, "volume_above_measured_percent": -3.7, "vCPU_hours": 0.12, "longest_run": "Our DFT code, PBE+D3 relaxation (2 atoms, 2,000 k-points, 7 steps): 18 s on 4 vCPUs (Intel Xeon)"}, {"method": "rev-vdW-DF2", "program": "VASP 6.6.1", "values": {"formation energy": -0.375}, "volume_above_measured_percent": -2.3}, {"method": "revPBE+D3", "program": "our DFT code", "values": {"formation energy": -0.332}, "volume_above_measured_percent": -4.6, "vCPU_hours": 0.14, "longest_run": "Our DFT code, revPBE+D3 relaxation (2 atoms, 2,000 k-points, 7 steps): 17 s on 4 vCPUs (Intel Xeon)"}, {"method": "rVV10", "program": "VASP 6.6.1", "values": {"formation energy": -0.36}, "volume_above_measured_percent": 1.3}, {"method": "vdW-DF-cx", "program": "VASP 6.6.1", "values": {"formation energy": -0.369}, "volume_above_measured_percent": -3.9}, {"method": "vdW-DF2", "program": "VASP 6.6.1", "values": {"formation energy": -0.357}, "volume_above_measured_percent": 7.1}, {"method": "vdW-DF3-opt2", "program": "VASP 6.6.1", "values": {"formation energy": -0.377}, "volume_above_measured_percent": -2.9}], "meta-GGAs": [{"method": "LAK", "program": "VASP 6.6.1", "values": {"formation energy": -0.363}, "volume_above_measured_percent": 3.0}, {"method": "MS2", "program": "VASP 6.6.1", "values": {"formation energy": -0.342}, "volume_above_measured_percent": -4.5}, {"method": "OFR2", "program": "VASP 6.6.1", "notes": ["In our tests this functional took one or more elements, which it isn't run on, to energies that seem too low by over 0.1 eV per atom. A compound could do the same."], "values": {"formation energy": -0.376}, "volume_above_measured_percent": -4.4}, {"method": "revTPSS", "program": "VASP 6.6.1", "notes": ["In our tests this functional took one or more elements, which it isn't run on, to energies that seem too low by over 0.1 eV per atom. A compound could do the same."], "values": {"formation energy": -0.341}, "volume_above_measured_percent": -4.3}, {"method": "r²SCAN", "program": "our DFT code", "values": {}, "volume_above_measured_percent": -2.2, "vCPU_hours": 0.22, "longest_run": "Our DFT code, r²SCAN single point (4 atoms, 864 k-points, spin-polarised, light settings): 26 s on 4 vCPUs (Intel Xeon)"}, {"method": "r²SCAN", "program": "VASP 6.6.1", "values": {}, "volume_above_measured_percent": -1.9}, {"method": "r²SCAN+D3", "program": "our DFT code", "values": {"formation energy": -0.398}, "volume_above_measured_percent": -4.0, "vCPU_hours": 0.22, "longest_run": "Our DFT code, r²SCAN+D3 single point (4 atoms, 864 k-points, spin-polarised, light settings): 24 s on 4 vCPUs (Intel Xeon)"}, {"method": "r²SCAN+D4", "program": "our DFT code", "values": {"formation energy": -0.392}, "volume_above_measured_percent": -3.0, "vCPU_hours": 0.21, "longest_run": "Our DFT code, r²SCAN+D4 single point (4 atoms, 864 k-points, spin-polarised, light settings): 23 s on 4 vCPUs (Intel Xeon)"}, {"method": "r²SCAN+rVV10", "program": "our DFT code", "values": {}, "volume_above_measured_percent": -3.6, "vCPU_hours": 0.27, "longest_run": "Our DFT code, r²SCAN+rVV10 relaxation (2 atoms, 2,000 k-points, 7 steps): 33 s on 4 vCPUs (Intel Xeon)"}, {"method": "SCAN", "program": "VASP 6.6.1", "values": {"formation energy": -0.425}, "volume_above_measured_percent": -3.6}], "hybrid functionals": [{"method": "B3LYP", "program": "our DFT code", "values": {"formation energy": -0.394}, "volume_above_measured_percent": 3.2, "vCPU_hours": 2.0, "longest_run": "Our DFT code, B3LYP relaxation (2 atoms, 11×11×11 k-mesh, 5 steps): 6.5 min on 16 vCPUs (Intel Xeon)"}, {"method": "HSE06", "program": "our DFT code", "values": {"formation energy": -0.364}, "volume_above_measured_percent": 1.0, "vCPU_hours": 1.3, "longest_run": "Our DFT code, HSE06 relaxation (2 atoms, 11×11×11 k-mesh, 4 steps): 3.9 min on 16 vCPUs (Intel Xeon)"}, {"method": "HSE06+D3", "program": "our DFT code", "values": {}, "volume_above_measured_percent": -4.9, "vCPU_hours": 1.7, "longest_run": "Our DFT code, HSE06+D3 relaxation (2 atoms, 11×11×11 k-mesh, 4 steps): 5.2 min on 16 vCPUs (Intel Xeon)"}, {"method": "HSEsol", "program": "our DFT code", "values": {"formation energy": -0.376}, "volume_above_measured_percent": -2.7, "vCPU_hours": 1.1, "longest_run": "Our DFT code, HSEsol relaxation (2 atoms, 11×11×11 k-mesh, 4 steps): 3.4 min on 16 vCPUs (AMD EPYC)"}, {"method": "PBE0", "program": "our DFT code", "values": {}, "volume_above_measured_percent": 0.8, "vCPU_hours": 1.0, "longest_run": "Our DFT code, PBE0 relaxation (2 atoms, 11×11×11 k-mesh, 4 steps): 3.0 min on 16 vCPUs (AMD EPYC)"}, {"method": "r²SCAN0", "program": "our DFT code", "values": {"formation energy": -0.387}, "volume_above_measured_percent": -0.7, "vCPU_hours": 1.1, "longest_run": "Our DFT code, r²SCAN0 relaxation (2 atoms, 11×11×11 k-mesh, 4 steps): 3.3 min on 16 vCPUs (AMD EPYC)"}, {"method": "r²SCANh", "program": "our DFT code", "values": {"formation energy": -0.395}, "volume_above_measured_percent": -1.5, "vCPU_hours": 1.0, "longest_run": "Our DFT code, r²SCANh relaxation (2 atoms, 11×11×11 k-mesh, 4 steps): 3.1 min on 16 vCPUs (Intel Xeon)"}]}}